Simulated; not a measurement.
{"film": "amorphous AlN", "guest": "Pd", "method": "Plane-wave PAW DFT in our DFT code, at Γ, in fixed periodic cells with one added atom of the guest. Many starts were proposed by a learned potential, and r²SCAN found every structure here, with a cutoff of 330 eV, coarse grids and a held total spin. Energies are single points at those structures, with a free spin and the program's search for lower electronic states, in r²SCAN, r²SCAN+rVV10 and PBEsol at 570 eV, and in HSE06 and DD-PBE0 at 510 eV. (The cutoffs are smooth, and the program's warnings quote their upper ends, 10% higher.) Another method may prefer another site, spin or path than r²SCAN's. DD-PBE0 is PBE0 with 1/ε∞ of exact exchange, here 0.23. A full shell with a wide gap was tested for a magnetic state only in r²SCAN. There is no spin–orbit coupling, and no thermal or zero-point term. A cell's highest filled and lowest empty Kohn–Sham levels are given where they lie at the guest, shifted for its images, which can put them outside the gap.", "cells": "The film is modelled by 6 periodic cells, with no surface, which were chosen from 12 for a low energy and a wide gap. First the learned potential PET-MAD-S 1.6 quenched them from the melt at a median rate of about 100 K/ps, with springs to keep hot anions from pairing. r²SCAN, in an earlier build of our DFT code, then aged each by keeping whichever of over 100 local disturbances lowered it, and r²SCAN+rVV10 relaxed it to zero stress. This record uses 3 of them.", "check_against_measurements": "We found no measured energy of solution or charge level to check these against. Ten ions' bonds in silica, two silicate glasses and As₂Se₃ were a mean of 3.7% from those in X-ray absorption, and mostly too long, which missed our mark of 3%. The measured ions have compensating charges nearby, which these lack, and six are in a glass of another composition.", "known_errors": "Cells scatter by a median 0.14 eV, and in 10 trials another seed's first search moved the stablest energy by a mean of 0.15 eV (each about 6% of a typical one), and at worst by 0.65 eV. In cells four times as large, 9 energies at charge +1 moved by a mean of 0.02 eV (about 1%), 16 at +2 by 0.10 eV (2%), and 10 at higher charges by 0.25 eV (5%), and at worst by 0.53 eV. About a tenth of charged sites have a potential that is centred away from the guest, and can be further off. VASP's r²SCAN, at the same structures, differed from 21 energies of solution by a mean of 0.04 eV (1.5%). A search twice as hard found a site over 0.1 eV lower for 16 of 81 charges, and ended that much higher for 3. Real films have rarer and deeper sites, and other defects, than a few small cells do, and their density may differ.", "film_alone": {"atoms_in_a_cell": {"Al": 54, "N": 54}, "density_g_per_cm3": 3.11, "r²SCAN_permittivity_at_Γ_as_a_median_of_three_cells": {"static": 9.71, "optical": 4.26}, "gap_at_Γ_eV": {"r²SCAN": 2.81, "r²SCAN+rVV10": 2.77, "PBEsol": 2.27, "HSE06": 3.54, "DD-PBE0": 4.12}}, "definitions": "An energy of solution is that of moving one atom from its own crystal (fcc Pd, relaxed in each semilocal method on a dense mesh), or from the vacuum, to the lowest site found in a cell. Any electrons go to or from the middle of that method's gap. A real contact sets another Fermi level, and each eV higher adds the charge × 1 eV, so a negative energy needn't mean that the metal dissolves. A charge is the whole cell's, and needn't be the guest's oxidation state. Its images are corrected by Kumagai and Oba's scheme. Charges from −1 to +2 were tried. A learned potential relaxed over 100 starts in a cell, in its voids and its bonds, and at each charge r²SCAN relaxed the lowest few and some others. The guest replaces no atom, so a slow reaction with the film could end lower. A charge has values only if r²SCAN leaves no loose electron, hole or spin in the film in at least half of the cells, though the film's own bonds may take up or give a pair of electrons. A level under 0 or over the gap lies in a band. Two of the film's atoms count as bonded up to 0.33 Å over their covalent radii's sum, unless both are Si, Ge, B or P and they share two or more N, O or C neighbours. A bond is listed as broken or made only if their distance also changes by over 0.5 Å, and a metal's contacts with metals, Si or Ge aren't listed.", "stablest_charge_at_mid-gap": {"r²SCAN": "0", "r²SCAN+rVV10": "0", "PBEsol": "0", "HSE06": "0", "DD-PBE0": "0"}, "its_mean_energy_of_solution_eV": {"from_its_crystal": {"r²SCAN": 1.32, "r²SCAN+rVV10": 1.23, "PBEsol": 1.04}, "from_the_free_atom": {"r²SCAN": -2.78, "r²SCAN+rVV10": -3.21, "PBEsol": -3.4, "HSE06": -1.99, "DD-PBE0": -2.03}}, "references'_moments_μB": {"an_atom_of_its_crystal": {"r²SCAN": 0.4, "r²SCAN+rVV10": 0.4, "PBEsol": 0.2}}, "mean_charge_levels_over_the_valence_edge_eV": {"r²SCAN": {"+2/+1": 0.16, "+1/0": 0.68, "0/−1": 2.26}, "r²SCAN+rVV10": {"+2/+1": 0.16, "+1/0": 0.65, "0/−1": 2.25}, "PBEsol": {"+2/+1": 0.14, "+1/0": 0.45, "0/−1": 2.06}, "HSE06": {"+2/+1": 0.66, "+1/0": 1.23, "0/−1": 2.94}, "DD-PBE0": {"+2/+1": 0.96, "+1/0": 1.5, "0/−1": 3.23}}, "methods_agree_on": {"the_stablest_charge": true, "the_sign_from_its_crystal": true, "the_sign_from_the_free_atom": true}, "by_charge": {"−1": {"mean_from_its_crystal_eV": {"r²SCAN": 2.17, "r²SCAN+rVV10": 2.09, "PBEsol": 1.97}, "mean_from_the_free_atom_eV": {"r²SCAN": -1.93, "r²SCAN+rVV10": -2.35, "PBEsol": -2.47, "HSE06": -0.83, "DD-PBE0": -0.86}, "r²SCAN_lowest_sites": {"cell 1": {"from_its_crystal_eV": 2.36, "charge_correction_in_that_eV": 0.24, "film's_bonds_changed": {"broken": {"Al–N": 4}, "made": {"Al–N": 3}}, "neighbours_Å": "N 2.15, N 2.26, Al 2.37, Al 2.47, Al 3.19", "guest's_Bader_charge_e": -0.97, "cell's_moment_μB": 1.0, "guest's_Hirshfeld_moment_μB": 0.37, "highest_filled_level": {"over_the_film's_valence_edge_eV": 2.01, "share_on_the_guest": 0.34}, "lowest_empty_level": {"over_the_film's_valence_edge_eV": 2.82, "share_on_the_guest": 0.35}, "atoms_within_3.6_Å_of_the_guest_xyz": "N 1.89 -0.88 0.53; N -1.68 -0.25 1.49; Al 0.08 2.23 -0.79; Al 0.67 -0.62 -2.29; Al 1.55 -0.41 2.21; Al -2.42 -1.34 0.22; N -1.33 -2.89 0.11; Al -2.08 0.96 -2.22; N -2.79 -0.56 -1.45; N -1.69 2.47 -1.23; N 0.38 -1.80 2.72; Al 2.23 -2.40 -0.45; N 1.14 -2.46 -2.00; Al 0.09 -3.13 1.42; N -0.70 0.28 -3.36; N 0.68 3.35 0.56; Al -1.23 -0.99 3.12; Al 3.52 -0.16 0.19; Al -2.38 1.13 2.43; Al 2.38 2.53 0.94"}, "cell 2": {"from_its_crystal_eV": 2.25, "charge_correction_in_that_eV": 0.26, "film's_bonds_changed": {"broken": {"Al–N": 7}, "made": {"Al–N": 6}}, "neighbours_Å": "Al 2.45, Al 2.51, N 2.53, Al 2.61, Al 2.63, N 2.66", "guest's_Bader_charge_e": -0.89, "cell's_moment_μB": 1.0, "guest's_Hirshfeld_moment_μB": 0.27, "highest_filled_level": {"over_the_film's_valence_edge_eV": 2.04, "share_on_the_guest": 0.31}, "atoms_within_3.6_Å_of_the_guest_xyz": "Al -0.29 -2.36 -0.58; Al 1.93 0.63 1.47; N 0.04 1.56 1.99; Al 0.50 1.78 -1.84; Al -1.23 2.20 0.72; N -0.48 0.33 -2.60; N -2.50 0.58 0.95; Al -1.36 0.39 2.53; N 1.09 -2.66 0.79; N 3.05 -0.48 0.27; N -0.54 2.94 -0.90; N -2.02 -2.44 0.34; Al -3.06 -0.91 -0.09; N 1.67 -1.83 -2.03; Al 2.79 -0.43 -1.58; Al -2.21 1.06 -2.20; N 2.33 1.45 -1.83; Al 0.91 -1.89 2.55; Al 0.24 -1.37 -3.03; N -0.86 -1.35 2.97"}, "cell 3": {"from_its_crystal_eV": 1.89, "charge_correction_in_that_eV": 0.19, "film's_bonds_changed": {"broken": {"Al–N": 1}}, "neighbours_Å": "N 2.08, N 2.10, Al 2.42, Al 3.02, Al 3.04", "guest's_Bader_charge_e": -0.44, "cell's_moment_μB": 1.0, "guest's_Hirshfeld_moment_μB": 0.03, "atoms_within_3.6_Å_of_the_guest_xyz": "N 2.01 0.41 -0.32; N -1.99 -0.65 -0.12; Al -0.34 -0.27 -2.39; Al -1.50 -1.76 1.24; Al 2.35 -1.26 -0.95; Al 1.63 1.71 -1.60; N -0.86 -0.74 2.63; Al -0.31 2.91 0.74; Al 0.75 -1.64 2.45; Al -2.89 0.97 0.10; N -1.86 2.47 -0.33; N 1.07 -1.48 -2.54; N 0.13 1.47 -2.80; N 0.05 -2.99 1.42; N 2.24 -0.44 2.50; Al -2.62 -1.64 -1.47; Al 3.17 0.70 1.07; N 1.17 3.19 -0.47; Al -1.49 0.94 2.98; N -0.21 2.39 2.58; Al 1.38 1.43 2.93; Al -1.23 2.61 -2.10"}}}, "0": {"mean_from_its_crystal_eV": {"r²SCAN": 1.32, "r²SCAN+rVV10": 1.23, "PBEsol": 1.04}, "mean_from_the_free_atom_eV": {"r²SCAN": -2.78, "r²SCAN+rVV10": -3.21, "PBEsol": -3.4, "HSE06": -1.99, "DD-PBE0": -2.03}, "r²SCAN_lowest_sites": {"cell 1": {"film's_bonds_changed": {"broken": {"Al–N": 5}, "made": {"Al–N": 5}}, "neighbours_Å": "N 2.06, N 2.10, Al 2.42, Al 2.49, Al 2.55", "guest's_Bader_charge_e": -0.46, "cell's_moment_μB": 0, "highest_filled_level": {"over_the_film's_valence_edge_eV": 0.88, "share_on_the_guest": 0.42}, "atoms_within_3.6_Å_of_the_guest_xyz": "N -1.31 -1.58 0.25; N 1.12 1.77 0.12; Al -1.50 -0.33 1.88; Al 1.79 0.67 1.59; Al 1.58 1.19 -1.61; Al 0.27 -2.59 0.39; Al -2.04 -1.08 -1.37; N 1.75 -0.76 -1.96; N -2.32 0.79 -1.27; N 0.01 0.50 2.81; Al 2.76 -1.22 -0.41; N -0.79 -1.51 -2.74; N 0.16 1.71 -2.75; Al 0.13 3.28 0.31; N 3.30 0.29 0.44; Al -1.44 2.28 -2.02; N 2.13 -2.67 0.58; N -2.85 0.84 1.79; Al 0.88 -2.34 -2.42; Al -0.18 0.06 -3.54"}, "cell 2": {"from_its_crystal_eV": 1.46, "film's_bonds_changed": {"broken": {"Al–N": 7}, "made": {"Al–N": 6}}, "neighbours_Å": "N 2.45, Al 2.49, N 2.59, Al 2.62, Al 2.65, Al 2.75, Al 3.10", "guest's_Bader_charge_e": -0.35, "cell's_moment_μB": 0, "atoms_within_3.6_Å_of_the_guest_xyz": "N -0.54 0.41 -2.35; Al -0.41 -2.41 -0.43; N 0.02 1.54 2.08; Al 0.45 1.92 -1.72; Al 1.90 0.75 1.69; Al -1.28 2.26 0.88; N -2.52 0.65 1.08; N 0.99 -2.55 0.96; N 1.58 -1.73 -1.83; N 2.94 -0.37 0.44; Al -1.43 0.45 2.69; Al 2.73 -0.33 -1.43; Al 0.17 -1.31 -2.86; N -0.60 3.02 -0.73; N -2.09 -2.36 0.49; N 2.26 1.55 -1.66; Al -3.14 -0.84 0.05; Al -2.29 1.14 -2.03; Al 0.85 -1.82 2.74; N -0.92 -1.28 3.13"}, "cell 3": {"from_its_crystal_eV": 0.8, "film's_bonds_changed": {"broken": {"Al–N": 1}}, "neighbours_Å": "N 2.13, N 2.15, Al 2.46, Al 2.96, Al 3.06", "guest's_Bader_charge_e": -0.41, "cell's_moment_μB": 0, "atoms_within_3.6_Å_of_the_guest_xyz": "N -2.00 -0.70 -0.20; N 2.07 0.41 -0.37; Al -0.46 -0.34 -2.39; Al -1.60 -1.83 1.19; Al 1.51 1.66 -1.64; Al 2.27 -1.31 -0.97; N -0.96 -0.82 2.59; Al -0.44 2.84 0.71; Al 0.63 -1.74 2.44; N 0.96 -1.56 -2.52; Al -3.00 0.88 0.06; N -1.99 2.39 -0.37; N 0.03 1.39 -2.83; Al 2.99 0.54 1.19; N 1.04 3.11 -0.49; N 2.13 -0.56 2.50; N -0.07 -3.06 1.37; Al -1.61 0.85 2.95; N -0.35 2.33 2.55; Al 1.23 1.39 2.94; Al -2.71 -1.73 -1.50; Al -1.34 2.54 -2.13"}}}, "+1": {"mean_from_its_crystal_eV": {"r²SCAN": 2.05, "r²SCAN+rVV10": 1.96, "PBEsol": 1.72}, "mean_from_the_free_atom_eV": {"r²SCAN": -2.05, "r²SCAN+rVV10": -2.48, "PBEsol": -2.72, "HSE06": -1.45, "DD-PBE0": -1.47}, "r²SCAN_lowest_sites": {"cell 1": {"from_its_crystal_eV": 2.25, "charge_correction_in_that_eV": 0.05, "film's_bonds_changed": {"broken": {"Al–N": 5}, "made": {"Al–N": 5}}, "neighbours_Å": "N 2.06, N 2.10, Al 2.49, Al 2.51, N 2.60, N 2.67", "guest's_Bader_charge_e": -0.0, "cell's_moment_μB": 1.0, "guest's_Hirshfeld_moment_μB": 0.49, "highest_filled_level": {"over_the_film's_valence_edge_eV": 0.17, "share_on_the_guest": 0.37}, "lowest_empty_level": {"over_the_film's_valence_edge_eV": 1.02, "share_on_the_guest": 0.47}, "atoms_within_3.6_Å_of_the_guest_xyz": "N 1.10 1.74 0.00; N -1.34 -1.61 0.18; Al -1.67 -0.46 1.78; Al 1.86 0.73 1.52; Al 1.51 1.15 -1.75; N -0.06 0.39 2.58; N 1.64 -0.81 -1.94; Al 0.18 -2.71 0.31; Al -2.10 -1.14 -1.46; N -2.37 0.73 -1.36; Al 2.72 -1.29 -0.47; Al 0.06 3.24 0.19; N 3.27 0.24 0.35; N 0.08 1.63 -2.88; N -0.86 -1.56 -2.86; N 2.03 -2.72 0.51; Al -1.51 2.22 -2.14; N -2.94 0.77 1.68; Al 0.80 -2.40 -2.51"}, "cell 2": {"from_its_crystal_eV": 1.96, "charge_correction_in_that_eV": 0.09, "film's_bonds_changed": {"broken": {"Al–N": 3}, "made": {"Al–N": 2}}, "neighbours_Å": "N 2.06, N 2.08, Al 2.37, N 2.39, Al 2.51", "guest's_Bader_charge_e": -0.14, "cell's_moment_μB": 1.0, "guest's_Hirshfeld_moment_μB": 0.41, "highest_filled_level": {"over_the_film's_valence_edge_eV": 0.2, "share_on_the_guest": 0.32}, "lowest_empty_level": {"over_the_film's_valence_edge_eV": 1.03, "share_on_the_guest": 0.39}, "atoms_within_3.6_Å_of_the_guest_xyz": "N -0.04 0.71 -1.93; N -0.80 -0.88 1.71; Al 2.26 0.65 -0.23; N -0.60 2.12 0.92; Al -1.87 0.90 -1.41; Al -0.83 0.92 2.34; N 2.49 -1.09 0.28; Al -2.48 -1.32 0.88; N -3.04 0.26 0.02; Al 1.81 -2.39 -0.88; Al 0.21 -0.76 -3.03; Al 0.93 2.99 0.47; N 2.55 1.98 1.01; Al 1.16 2.06 -2.48; Al -0.13 -2.37 2.50; N 1.94 -1.59 -2.57"}, "cell 3": {"from_its_crystal_eV": 1.93, "charge_correction_in_that_eV": 0.18, "film's_bonds_changed": {"broken": {"Al–N": 3}, "made": {"Al–N": 2}}, "neighbours_Å": "N 2.03, N 2.09, N 2.35, Al 2.40, Al 2.56, Al 3.05", "guest's_Bader_charge_e": -0.2, "cell's_moment_μB": 1.0, "guest's_Hirshfeld_moment_μB": 0.38, "lowest_empty_level": {"over_the_film's_valence_edge_eV": 0.75, "share_on_the_guest": 0.37}, "atoms_within_3.6_Å_of_the_guest_xyz": "N -0.84 1.81 0.40; N 1.31 -1.52 -0.59; N 0.18 1.11 -2.07; Al -1.44 -1.52 -1.18; Al 1.27 -0.41 -2.18; Al 0.23 2.62 -0.99; Al 0.34 -2.96 0.06; Al 0.15 2.39 1.82; Al -1.99 -1.55 1.70; Al -2.55 1.50 1.12; Al 2.87 -1.29 0.56; N -0.44 -2.70 1.71; Al -1.52 1.05 -2.73; N -2.85 -1.69 0.06; N -2.33 -0.55 -2.39; N 1.88 1.84 2.17; N -2.48 0.10 2.48; Al 1.72 0.27 3.10"}}}, "+2": {"mean_from_its_crystal_eV": {"r²SCAN": 3.3, "r²SCAN+rVV10": 3.18, "PBEsol": 2.71}, "mean_from_the_free_atom_eV": {"r²SCAN": -0.8, "r²SCAN+rVV10": -1.26, "PBEsol": -1.73, "HSE06": -0.35, "DD-PBE0": -0.37}, "r²SCAN_lowest_sites": {"cell 1": {"from_its_crystal_eV": 3.4, "charge_correction_in_that_eV": 0.62, "film's_bonds_changed": {"broken": {"Al–N": 2}, "made": {"Al–N": 1}}, "neighbours_Å": "N 2.03, N 2.04, N 2.10, N 2.29, Al 2.42, Al 2.53", "guest's_Bader_charge_e": 0.26, "cell's_moment_μB": 0, "lowest_empty_level": {"over_the_film's_valence_edge_eV": 1.57, "share_on_the_guest": 0.38}, "atoms_within_3.6_Å_of_the_guest_xyz": "N -1.73 -1.06 -0.17; N 0.95 -1.79 -0.23; N 1.82 0.99 -0.30; N -1.06 2.01 0.31; Al 0.67 2.04 1.12; Al -1.03 -1.23 -1.96; Al 1.92 -0.80 -1.46; Al -2.47 0.68 -0.02; Al -0.98 -2.21 1.27; N 0.29 0.97 2.60; N 0.79 -0.80 -2.97; N 0.51 -2.05 2.51; Al 1.95 -2.33 1.29; Al 1.39 -0.45 3.00; Al 1.97 2.15 -1.73; Al -0.98 3.09 -1.14; Al 3.24 0.71 0.90; N 2.87 -0.84 1.82; Al 0.30 -3.38 -0.90"}, "cell 2": {"from_its_crystal_eV": 3.08, "charge_correction_in_that_eV": 0.55, "film's_bonds_changed": {"broken": {"Al–N": 3}, "made": {"Al–N": 2}}, "neighbours_Å": "N 2.04, N 2.07, N 2.21, Al 2.38, N 2.59", "guest's_Bader_charge_e": 0.17, "cell's_moment_μB": 0, "lowest_empty_level": {"over_the_film's_valence_edge_eV": 0.3, "share_on_the_guest": 0.37}, "atoms_within_3.6_Å_of_the_guest_xyz": "N -0.09 0.59 -1.95; N -0.84 -0.95 1.63; N -0.64 1.95 0.83; Al 2.29 0.58 -0.32; N 2.29 -1.18 0.19; Al -1.95 0.81 -1.51; Al -0.90 0.82 2.31; Al -2.54 -1.42 0.79; Al 0.89 2.89 0.39; N -3.07 0.17 -0.06; Al 0.16 -0.88 -3.11; Al 1.79 -2.55 -1.00; N 2.52 1.90 0.93; Al 1.10 1.96 -2.57; Al -0.18 -2.46 2.43; N 2.74 1.14 -2.03"}, "cell 3": {"from_its_crystal_eV": 3.41, "charge_correction_in_that_eV": 0.72, "film's_bonds_changed": {"broken": {"Al–N": 3}, "made": {"Al–N": 2}}, "neighbours_Å": "N 1.99, N 2.08, N 2.08, Al 2.45, Al 3.12", "guest's_Bader_charge_e": 0.15, "cell's_moment_μB": 0, "lowest_empty_level": {"over_the_film's_valence_edge_eV": -0.05, "share_on_the_guest": 0.37}, "atoms_within_3.6_Å_of_the_guest_xyz": "N -0.83 1.75 0.45; N 1.27 -1.54 -0.58; N 0.14 0.97 -1.84; Al -1.45 -1.58 -1.18; Al 1.30 -0.51 -2.18; Al 0.23 2.63 -0.94; Al 0.16 2.37 1.87; Al 0.32 -3.02 0.06; Al -2.04 -1.59 1.74; Al -2.57 1.48 1.16; N -0.44 -2.66 1.70; Al 2.88 -1.33 0.57; Al -1.53 1.01 -2.68; N -2.84 -1.71 0.08; N -2.34 -0.59 -2.37; N 1.89 1.82 2.18; N -2.48 0.08 2.51; Al 1.75 0.25 3.12"}}}}, "doubts": ["Some of these results are doubtful; see the notes after them."], "notes_on_the_results": {"doubts": ["At charge −1 in cell 2, the film ends 0.13 eV lower in r²SCAN once the guest is taken out again, and that gain isn't counted.", "At charge −1 in cell 3, in r²SCAN, r²SCAN+rVV10, PBEsol, HSE06 and DD-PBE0, an electron lies in the film, away from the guest.", "At charge 0 in cell 1, the film ends 0.29 eV lower in r²SCAN once the guest is taken out again, and that gain isn't counted.", "At charge 0 in cell 2, the film ends 0.13 eV lower in r²SCAN once the guest is taken out again, and that gain isn't counted.", "At charge +1 in cell 1, the film ends 0.29 eV lower in r²SCAN once the guest is taken out again, and that gain isn't counted."]}, "run_times": ["the guest's starting places, by geometry alone, 3 runs: 6 to 10 s each on 4 vCPUs (AMD EPYC 9755).", "relaxations with a learned potential, and not DFT, 24 runs (109 atoms): 3 to 13 s each on one shared H100.", "relaxations at each charge, in r²SCAN at the searches' cutoff, in our DFT code, 3 runs (109 atoms): 77 to 105 s each on one H100.", "single points in r²SCAN, then r²SCAN+rVV10, then PBEsol, with the search for lower states, in our DFT code, 15 runs (108 to 109 atoms): 38 to 249 s each on 8 vCPUs (AMD EPYC, AMD EPYC 9755).", "single points in HSE06, then DD-PBE0, with the search for lower states, in our DFT code, 3 runs (108 atoms): 12 to 17 s each on one H200.", "relaxations at each charge, in r²SCAN at the searches' cutoff, in our DFT code (109 atoms): 870 s on 4 vCPUs (AMD EPYC 9755).", "single points in HSE06, then DD-PBE0, with the search for lower states, in our DFT code, 8 runs (109 atoms): 20 to 42 s each on one H100.", "relaxations of the film with the guest taken out, in r²SCAN at the searches' cutoff, in our DFT code, 3 runs (108 atoms): 183 to 311 s each on 4 vCPUs (AMD EPYC 9755).", "single points in r²SCAN, with the search for lower states, in our DFT code, 3 runs (108 atoms): 70 to 176 s each on 8 vCPUs (AMD EPYC 9755).", "single points in HSE06, then DD-PBE0, with the search for lower states, in our DFT code, 4 runs (109 atoms): 345 to 525 s each on 16 vCPUs (AMD EPYC 9755, Intel Xeon 6975P-C).", "the free atom in r²SCAN, in our DFT code (1 atoms): 465 s on 8 vCPUs (AMD EPYC).", "the free atom in r²SCAN+rVV10, in our DFT code (1 atoms): 400 s on 8 vCPUs (AMD EPYC).", "the free atom in PBEsol, in our DFT code (1 atoms): 123 s on 8 vCPUs (AMD EPYC).", "the free atom in HSE06, in our DFT code (1 atoms): 120 s on 8 vCPUs (AMD EPYC).", "the free atom in DD-PBE0, in our DFT code (1 atoms): 95 s on 8 vCPUs (AMD EPYC 9755).", "the guest's own crystal, relaxed in r²SCAN, in our DFT code (1 atoms): 10 s on 8 vCPUs (AMD EPYC).", "the guest's own crystal, relaxed in r²SCAN+rVV10, in our DFT code (1 atoms): 13 s on 8 vCPUs (AMD EPYC).", "the guest's own crystal, relaxed in PBEsol, in our DFT code (1 atoms): 11 s on 8 vCPUs (AMD EPYC)."]}